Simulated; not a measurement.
{"formula": "CsY2InSe4", "space_group": "P-6m2", "property": "refractive index and optical absorption", "method": {"name": "r²SCAN+rVV10 by independent particles, moved to HSE06's gap, without excitons, local fields, phonons or spin–orbit coupling", "program": "dft", "known_error": "In our tests on 54 crystals with direct gaps over 1.2 eV, it missed the refractive index measured below the gap by 3% on average, while Abbe numbers were about a quarter too high, and absorption near the edge was often only half the measured."}, "notes": ["The onsets share the error of HSE06's gap. In our tests on 150 semiconductors to which it gave 1 to 4 eV, HSE06 missed the measured gap by 0.3 eV on average, and was up to about 1 eV too narrow in ionic ones.", "The remaining notes are on the crystal's structure and ground state.", "The gap in r²SCAN+rVV10 is typically 20 to 30% too narrow, by our tests."], "structure": {"cell": {"a": 4.156, "c": 16.01}, "sites": [["Cs", "1a", 0, 0, 0], ["Y", "2h", "1/3", "2/3", 0.2612], ["In", "1f", "2/3", "1/3", 0.5], ["Se", "2g", 0, 0, 0.3606], ["Se", "2i", "2/3", "1/3", 0.1627]], "relaxed_in": "r²SCAN+rVV10", "starting_structure": "a calculated one from the Open Quantum Materials Database"}, "values": {"refractive_index_at_long_wavelengths": 2.57, "electronic_permittivity": 6.61, "refractive_index_at_589_nm": 2.82, "refractive_index_at_589_nm_by_polarisation": {"across c": 2.79, "along c": 2.88}, "birefringence_at_long_wavelengths": 0.051, "birefringence_at_589_nm": 0.088, "abbe_number": null, "onset_of_direct_absorption_at_1_per_μm_eV": 2.64, "onset_above_band_gap_eV": 0.81, "onset_of_direct_absorption_at_10_per_μm_eV": 3.13, "direct_absorption_at_589_nm_per_μm": 0, "efficiency_of_an_ideal_solar_cell_0.5_μm_thick_by_direct_absorption_percent": 6.3}, "ground_state": {"method": "r²SCAN+rVV10", "program": "dft", "energy_above_hull_meV_per_atom": 36, "magnetic_order": "none"}, "notes_on_the_results": {"notes": ["Every transition is moved up by 0.37 eV, which makes the least direct gap 2.63 eV, as in HSE06. The band gap in HSE06 is 1.83 eV, and without phonons nothing is absorbed between the two.", "The transition across r²SCAN+rVV10's least direct gap, at A, is allowed: its Kane energy 2|p|²/m is 2.17 eV, as a mean over polarisations (0.00 across c and 6.5 along c).", "Some polarisation reaches 1 per μm at 2.63 eV, and at 2.73 eV all of them do, a spread of 0.10 eV. By axis, it is first reached at 2.73 eV across c and 2.63 eV along c.", "Up to 10 eV, the mean ε₂, smoothed by 0.1 eV, has peaks of 12 at 4.0 eV, 11 at 4.8 eV, 7.4 at 6.3 eV and 5.8 at 7.4 eV.", "The mean index rises by 0.2976 from 656 to 486 nm, for an Abbe number of 6.1, which doesn't count, since the crystal absorbs at or near those wavelengths.", "Sunlight (AM1.5G) offers 18.9 mA/cm² above the band gap of 1.83 eV, of which a film 500 nm thick on a mirror, with no reflection at its front, absorbs 4.6 by direct transitions. With only the radiative loss of a perfect absorber with that gap, a film's efficiency would be 6.3%. With so indirect a gap a real film also absorbs with a phonon's help, as silicon does, and could be far more efficient."]}, "run_times": {"this_property": ["HSE06 single point with band energies (8 atoms, 98 k-points, bands at 5 k-points): 98 s on 16 vCPUs (Intel Xeon).", "r²SCAN+rVV10 single point with independent-particle optics (8 atoms, 98 k-points, 107 bands, k·p interpolation between the k-points): 79 s on 4 vCPUs (Intel Xeon).", "r²SCAN+rVV10 single point with independent-particle optics (8 atoms, 98 k-points, 1 k-point for the optics, 26 empty bands): 34 s on 4 vCPUs (Intel Xeon).", "Together these used 34 vCPU-minutes."]}}